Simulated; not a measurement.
{"formula": "Pd4PtAu7", "space_group": "P-3m1", "property": "Mössbauer parameters", "of": {"nucleus": "197Au"}, "method": {"name": "r²SCAN", "program": "dft", "known_error": "Those of linear gold(I) were 11 to 38% too small, and those of square-planar gold(III) up to 1.9 mm/s off, most of all where the measured one is near zero."}, "notes": ["Spin–orbit coupling is left out, which can move the gradients at and beside Pt and Au. In our tests it moved some heavy elements' by next to nothing, and Bi's in Bi₂Se₃ by over half."], "caution": "Some of these results are doubtful; see the notes after them.", "structure": {"cell": {"a": 2.858, "c": 27.845}, "sites": [["Pd", "2d", "1/3", "2/3", 0.1661], ["Pd", "2d", "1/3", "2/3", 0.4176], ["Pt", "1a", 0, 0, 0], ["Au", "1b", 0, 0, 0.5], ["Au", "2c", 0, 0, 0.2481], ["Au", "2d", "1/3", "2/3", 0.6646], ["Au", "2d", "1/3", "2/3", 0.916]], "relaxed_in": "r²SCAN", "starting_structure": "a calculated one from the Alexandria database"}, "values": {"sites": {"Au1": {"isomer_shift_mm_per_s": null, "quadrupole_splitting_mm_per_s": -0.24, "Vzz_1e21_V_per_m2": -2.23, "asymmetry": 0, "Vzz_axis": "along c"}, "Au2": {"isomer_shift_mm_per_s": null, "quadrupole_splitting_mm_per_s": null}, "Au3": {"isomer_shift_mm_per_s": null, "quadrupole_splitting_mm_per_s": null}, "Au4": {"isomer_shift_mm_per_s": null, "quadrupole_splitting_mm_per_s": -0.41, "Vzz_1e21_V_per_m2": -3.9, "asymmetry": 0, "Vzz_axis": "along c"}}}, "ground_state": {"method": "r²SCAN", "program": "dft", "energy_above_hull_meV_per_atom": 46, "magnetic_order": "none"}, "notes_on_the_results": {"notes": ["The parameters are for atoms at rest. Velocities are for the γ ray of 77.3 keV. The splitting has the sign of eQVzz, for the ground level's tabulated quadrupole moment Q of +547 mb (Stone, IAEA, INDC(NDS)-0833, 2021). A site's number counts its element's sites in the structure's order.", "At Au1 the isomer shift comes out as −0.15 mm/s.", "At Au1, a coarser mesh of k-points changes the quadrupole splitting by 0.05 mm/s.", "At Au2 the isomer shift comes out as −0.41 mm/s.", "At Au2 the calculation gives a quadrupole splitting of +0.03 mm/s, from Vzz = +0.25 along c and η = 0 (a coarser mesh of k-points changes it by 0.04 mm/s), with Vzz in 10²¹ V/m². The mesh changes the quadrupole splitting by more than its size, so it isn't given as a value.", "At Au3 the isomer shift comes out as −0.41 mm/s.", "At Au3 the calculation gives a quadrupole splitting of +0.01 mm/s, from Vzz = +0.107 along c and η = 0 (a coarser mesh of k-points changes it by 0.05 mm/s), with Vzz in 10²¹ V/m². The mesh changes the quadrupole splitting by more than its size, so it isn't given as a value.", "At Au4 the isomer shift comes out as −0.56 mm/s.", "At Au4, a coarser mesh of k-points changes the quadrupole splitting by 0.04 mm/s.", "By Löwdin's projections in the DFT code, Au1's d orbitals hold 9.74 electrons, and dxy + dx²−y² − (dxz + dyz)/2 − dz² is 0.00, with z along the axis of Vzz; Au2's d orbitals hold 9.76 electrons, and dxy + dx²−y² − (dxz + dyz)/2 − dz² is 0.00, with z along the axis of Vzz; Au4's d orbitals hold 9.74 electrons, and dxy + dx²−y² − (dxz + dyz)/2 − dz² is +0.02, with z along the axis of Vzz. These counts move charge from anions to cations, so they compare only between sites with like neighbours, and to about 0.03 electron. A positive imbalance makes Vzz more positive, but uneven p orbitals, which aren't counted, often outweigh it.", "The isomer shift is against a source in Pt, from the density at the nucleus by a straight line that is fitted to the measured shifts of 12 sites. It misses those by nearly a fifth of their range, so the shift isn't given as a value."]}, "run_times": {"this_property": ["r²SCAN single point with electric field gradients (12 atoms, 1,152 k-points): 1.9 min on 4 vCPUs (Intel Xeon).", "r²SCAN single point with electric field gradients on a coarser k-mesh as a check (12 atoms, 576 k-points): 36 s on 4 vCPUs (Intel Xeon).", "r²SCAN single point (12 atoms, 576 k-points): 78 s on 4 vCPUs (Intel Xeon).", "Together these used 15 vCPU-minutes."]}}